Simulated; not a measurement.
{"formula": "Sc2Ni5As3", "space_group": "Cmc2_1", "property": "orbital make-up of the electronic states", "method": {"name": "r²SCAN, with Löwdin's projections of the states", "program": "our DFT code", "known_error": "In our tests on 61 crystals, our DFT code and VASP agreed within 0.05 eV on a centre and 1 point on a share nine times in ten, but another choice of orbitals often changes a share by 10 to 60% of itself, and typically moves a centre by 0.1 eV, or by 0.3 for an early metal's d and 0.7 for a metal's p."}, "notes": ["Our DFT code projects the states on free atoms' orbitals, made orthogonal by Löwdin's method, and our own script averages over energy, so counts and shares are approximate.", "A shell's centre is the mean energy of the middle 80% of its filled states, over all its element's atoms, and its marks are the means around their 10% and 90% points. Its count includes its share of the bonds, so a formally empty shell has one too.", "Energies are from the Fermi level, and states are counted down to −12 eV, or −17 for Sc 3d, As 4s and As 4p. A shell may have gaps between its marks, so its centre is a mean and needn't be a level. Weight in a distant band can pull a mark far out, and the centre too.", "Densities of states are of both spins, and are converged to about 5%, except beside narrow peaks and in dips. Those at the Fermi level are averaged over about 0.1 eV, so beside a steep edge they take in its tail.", "The rest of the states lies in shells that aren't named, such as most elements' outer s, or in no orbital, as between the atoms. Most metals' empty p shells aren't projected on, so their neighbours' counts and shares take in part of that weight.", "The d shell of Sc is wide enough to take in part of the neighbours' states, so its weight in the filled states and at the Fermi level can be too high."], "structure": {"cell": {"a": 3.918, "b": 22.28, "c": 6.336}, "sites": [["Sc", "4a", 0, 0.0178, 0], ["Sc", "4a", 0, 0.3249, 0.0134], ["Ni", "4a", 0, 0.1064, 0.3213], ["Ni", "4a", 0, 0.2064, 0.8565], ["Ni", "4a", 0, 0.2181, 0.2539], ["Ni", "4a", 0, 0.3768, 0.5126], ["Ni", "4a", 0, 0.4464, 0.1817], ["As", "4a", 0, 0.1094, 0.7163], ["As", "4a", 0, 0.2722, 0.5597], ["As", "4a", 0, 0.4505, 0.7902]], "relaxed_in": "r²SCAN", "starting_structure": "a calculated one from the Alexandria database"}, "values": {"filled_shells": {"Sc 3d": {"electrons_per_atom": 2.0, "centre_eV": -2.66, "lower_mark_eV": -7.6, "upper_mark_eV": -0.4}, "Ni 3d": {"electrons_per_atom": 8.9, "centre_eV": -2.0, "lower_mark_eV": -3.8, "upper_mark_eV": -0.8}, "As 4s": {"electrons_per_atom": 1.6, "centre_eV": -12.48, "lower_mark_eV": -13.3, "upper_mark_eV": -8.7}, "As 4p": {"electrons_per_atom": 3.9, "centre_eV": -4.78, "lower_mark_eV": -6.7, "upper_mark_eV": -1.6}}, "states_at_the_fermi_level_per_eV_per_atom": 0.57, "mean_states_per_eV_per_atom_in_ranges_from_the_fermi_level": {"−1.5 to 0 eV": 1.13, "−0.3 to 0 eV": 0.58, "0 to 0.3 eV": 0.47, "0 to 1.5 eV": 0.4}, "shares_at_the_fermi_level_percent": {"Ni 3d": 60, "Sc 3d": 16, "As 4p": 16, "As 4s": 1, "the rest": 7}, "states_at_the_fermi_level_per_eV_per_atom_of_its_element": {"Sc 3d": 0.46, "Ni 3d": 0.68, "As 4s": 0.027, "As 4p": 0.3}}, "ground_state": {"method": "r²SCAN", "program": "our DFT code", "energy_above_hull_meV_per_atom": 79, "magnetic_order": "none"}, "notes_on_the_results": {"notes": ["Within 1.5 eV of the Fermi level the density of states, per eV and atom and averaged over about 0.1 eV, is highest (2.19) at the lower end of that range. Within 1.5 eV of the Fermi level it is lowest (0.30) at +0.85 eV."]}, "run_times": {"this_property": ["Our DFT code, r²SCAN single point with density of states (20 atoms, 486 k-points, 3,179-point k-mesh for the density of states): 11 min on 16 vCPUs (Intel Xeon)."]}}